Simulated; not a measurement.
{"formula": "LaRh2Ge", "space_group": "Cmcm", "property": "plasma frequency and Fermi velocity", "method": {"name": "r²SCAN", "program": "The DFT code and BoltzTraP2 26.3.1", "known_error": "In our tests on 28 metals, its plasma frequencies missed the measured ones by 13% in the median and were mostly too high, most of all in the magnets Fe and FeSn, at 1.7 and 2.6 times the measured."}, "notes": ["BoltzTraP2 interpolated the bands from 238 irreducible k-points. The sums over the Fermi surface are at 300 K, without spin–orbit coupling. The plasma frequency is Drude's, unscreened. All electrons are taken to have one mean free path λ, which isn't calculated. Correlations that make electrons heavier are left out."], "structure": {"cell": {"a": 4.136, "b": 18.365, "c": 4.124}, "sites": [["La", "4c", 0, 0.0964, 0.25], ["Rh", "4c", 0, 0.4556, 0.25], ["Rh", "4c", 0, 0.7507, 0.25], ["Ge", "4c", 0, 0.3219, 0.25]], "relaxed_in": "r²SCAN", "starting_structure": "a calculated one from the Open Quantum Materials Database"}, "values": {"plasma_frequency_eV": 3.02, "rms_fermi_velocity_1e5_m_per_s": 4.06, "resistivity_times_mean_free_path_1e-16_ohm_m2": 23.1, "lowest_plasma_frequency_eV": 2.43, "highest_plasma_frequency_eV": 3.3, "resistivity_times_mean_free_path_along_best_axis_1e-16_ohm_m2": 19.7, "resistivity_times_mean_free_path_along_worst_axis_1e-16_ohm_m2": 32.7}, "ground_state": {"method": "r²SCAN", "program": "dft", "energy_above_hull_meV_per_atom": 0, "magnetic_order": "none"}, "notes_on_the_results": {"notes": ["The plasma frequency is 3.30 eV along c, 3.26 along b and 2.43 along a, with a root mean square of 3.02. On their own k-mesh, these sums have 0.41 states per eV and atom at the Fermi level.", "The resistivity times λ is 19.7 × 10⁻¹⁶ Ω m² along b, 20.6 along c and 32.7 along a, with a harmonic mean of 23.1."]}, "run_times": {"this_property": ["r²SCAN single point with band energies (8 atoms, 320 k-points, bands at 102 k-points): 22 s on 4 vCPUs (AMD EPYC).", "r²SCAN single point with band energies, 2 runs (8 atoms, 320 k-points): 12 s (bands at 238 k-points) and 15 s (bands at 320 k-points) on 16 vCPUs (AMD EPYC).", "BoltzTraP2, band interpolation and Boltzmann transport, 2 runs (8 atoms, 6 bands): 5 s (102 irreducible k-points) and 5 s (238 irreducible k-points) on 4 vCPUs (AMD EPYC).", "Together these used 9.3 vCPU-minutes."]}}